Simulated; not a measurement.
{"formula": "SrCaCu(PO4)2", "space_group": "P-1", "property": "Bader charges", "method": {"name": "r²SCAN+U (U = 3 eV on Cu), with Bader's analysis of the density", "program": "our DFT code", "known_error": "In our tests on over 100 crystals, our DFT code's and VASP's mean charges of an element differed by 0.01 e in the median, and by about 0.3 e at most, in perchlorates, where our DFT code's match a calculation with all the electrons."}, "notes": ["Sites are numbered by element in the order of the structure's list, and are given only where an element's atoms differ by 0.05 e or more.", "A Bader charge is not an oxidation state: in a salt it's usually smaller, and in an alloy it also counts how the atoms share the space.", "Our own script averages the atoms' charges, and gives any maximum of the density on a bond between two like atoms of a non-metal or metalloid to those atoms.", "The remaining notes are on the crystal's structure and ground state.", "In our tests on ten oxides and oxychlorides of divalent Cu, the gap in r²SCAN with a U missed measured ones by 0.4 eV on average, and was from 1.0 too narrow to 0.4 too wide.", "r²SCAN+U can choose the wrong magnetic order, or give one to a crystal that really has none."], "structure": {"cell": {"a": 5.824, "b": 6.789, "c": 9.141, "alpha": 108.24, "beta": 103.16, "gamma": 98.28}, "sites": [["Sr", "2i", 0.2105, 0.1927, 0.4272], ["Ca", "2i", 0.519, 0.4204, 0.1678], ["Cu", "2i", 0.1482, 0.8435, 0.042], ["P", "2i", 0.1199, 0.5848, 0.2703], ["P", "2i", 0.3481, 0.0315, 0.7939], ["O", "2i", 0.0973, 0.4036, 0.1085], ["O", "2i", 0.0934, 0.457, 0.6636], ["O", "2i", 0.1515, 0.9314, 0.8567], ["O", "2i", 0.1353, 0.7968, 0.2408], ["O", "2i", 0.2358, 0.9957, 0.6185], ["O", "2i", 0.3613, 0.5799, 0.3819], ["O", "2i", 0.4364, 0.0835, 0.1865], ["O", "2i", 0.456, 0.2688, 0.8985]], "relaxed_in": "r²SCAN+U (U = 3 eV on Cu)", "starting_structure": "a calculated one from the Materials Project"}, "values": {"mean_charges_e": {"Sr": 1.71, "Ca": 1.63, "Cu": 1.28, "P": 3.86, "O": -1.54}, "charges_of_unlike_sites_e": {"O1": -1.5, "O2": -1.58, "O3": -1.51, "O4": -1.5, "O5": -1.57, "O6": -1.58, "O7": -1.52, "O8": -1.57}, "mean_basin_volumes_Å3": {"Sr": 17.1, "Ca": 11.7, "Cu": 9.9, "P": 2.8, "O": 14.8}}, "ground_state": {"method": "r²SCAN+U", "program": "our DFT code", "energy_above_hull_meV_per_atom": 21, "magnetic_order": "antiferromagnetic"}, "run_times": {"this_property": ["Our DFT code, r²SCAN+U single point with Bader charges (26 atoms, 140 k-points, spin-polarised): 2.5 min on 16 vCPUs (AMD EPYC)."]}}